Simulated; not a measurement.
{"formula": "BiCdO2Cl", "space_group": "P2_1/m", "property": "relaxed structure and ground state", "method": {"name": "r²SCANh", "program": "dft", "in_general": "The crystal is relaxed with density functional theory in a plane-wave PAW code, using r²SCANh, a hybrid of r²SCAN with a tenth of exact exchange, with spin. DFT starts from a learned potential's guess (PET-MAD or PET-OMat) where that lies near the starting structure, and from the starting structure too where the guess goes far. A few collinear magnetic orders are tried wherever a moment survives, and the relaxation keeps the starting symmetry unless such an order lowers it. All this is at 0 K, for perfectly ordered crystals, without zero-point energy, spin–orbit coupling, a Hubbard U or long-range dispersion forces. Here r²SCAN relaxes each crystal first and searches its magnetic orders. r²SCANh then relaxes it again on a coarser k-mesh, and its energy is corrected to the usual mesh by the change that r²SCAN shows between the two. That leaves an error of about 2 meV per atom in an insulator, and up to 20 in a metal. Where both functionals give a crystal no moments and a gap of over 0.15 eV, and r²SCAN shows that the coarser mesh displaces its structure, that is corrected in the same way.", "caveats": ["Spin–orbit coupling, which is left out, may narrow this gap. In our tests on 266 insulators with bismuth, pooled over methods from PBE and r²SCAN to hybrids and G₀W₀, it took 0.45 eV off the gap in the median, and up to 1.7."]}, "structure": {"cell": {"a": 6.116, "b": 4.138, "c": 7.598, "beta": 100.75}, "sites": [["Bi", "2e", 0.1881, 0.25, 0.4032], ["Cd", "2e", 0.1594, 0.25, 0.9057], ["O", "2e", 0.9575, 0.25, 0.5929], ["O", "2e", 0.9898, 0.25, 0.1467], ["Cl", "2e", 0.5388, 0.25, 0.8148]], "relaxed_in": "r²SCANh", "starting_structure": "a measured one from the Crystallography Open Database", "before_relaxation": {"space_group": "P2_1/m", "cell": {"a": 6.059, "b": 4.14, "c": 7.588, "beta": 101.53}, "sites": [["Bi", "2e", 0.1899, 0.25, 0.4046], ["Cd", "2e", 0.1637, 0.25, 0.9092], ["O", "2e", 0.945, 0.25, 0.6], ["O", "2e", 0.987, 0.25, 0.136], ["Cl", "2e", 0.536, 0.25, 0.8182]]}}, "values": {"volume_Å3_per_atom": 18.89, "density_g_per_cm3": 6.84, "formation_energy_eV_per_atom": -1.371, "band_gap_eV": 4.12, "least_direct_gap_eV": 4.26, "magnetic_order": "none"}, "measured": ["Measured at 293 K: a = 6.059 Å, b = 4.140 Å, c = 7.588 Å and β = 101.53° (Kirik et al., Acta Crystallographica C, 2001; COD 2012362). The relaxed volume is 1.3% larger. In the measured cell, the relaxed fractional coordinates put every atom within 0.11 Å of its measured place."], "notes_on_the_results": {"notes": ["Relaxed BiCdO₂Cl: space group P2_1/m, 10 atoms in the primitive cell, 18.89 Å³ per atom, 6.84 g/cm³", "Neighbours: Bi has 4 O (1 at 2.10, 1 at 2.20 and 2 at 2.25 Å) and 2 Cl at 3.29 Å [1 more Cl at 3.45 Å]. Cd has 4 O (3 at 2.27 and 1 at 2.47 Å) and 3 Cl (1 at 2.54 and 2 at 3.28 Å) [1 more Cl at 3.73 Å]. O1 has 3 Bi (1 at 2.20 and 2 at 2.25 Å) and 1 Cd at 2.47 Å. O2 has 1 Bi at 2.10 Å and 3 Cd at 2.27 Å. Cl has 3 Cd (1 at 2.54 and 2 at 3.28 Å) and 2 Bi at 3.29 Å. The shortest Cd–Cd distance is 3.34 Å, Bi–Cd 3.53 Å and Bi–Bi 3.61 Å.", "The strongest bonds, judged by their lengths, form layers, and the shortest contact between those is Cd–Cl at 3.28 Å. The longer bonds between the layers would make it count as three-dimensional if all were about 0.1 Å shorter, so calling it layered says little about how firmly the layers hold.", "Formation energy: −1.371 eV per atom, from rhombohedral Bi (space group R-3m), hcp Cd (space group P6_3/mmc), O₂ molecules and Cl₂ molecules.", "Magnetism: no moments.", "r²SCAN had relaxed the crystal to 19.01 Å³ per atom.", "Band gap (r²SCANh): 4.12 eV, indirect, from a point near k = (0.28, 0, 0.28) to the zone-boundary point k = (0, 0, 0.5). The least direct gap is 4.26 eV, at the zone-boundary point k = (0, 0, 0.5). Spin–orbit coupling, which is left out, may narrow this gap. In our tests on 266 insulators with bismuth, pooled over methods from PBE and r²SCAN to hybrids and G₀W₀, it took 0.45 eV off the gap in the median, and up to 1.7. On this structure r²SCAN's gap is 3.45 eV, and its least direct gap is 3.58 eV. Here k is in the reciprocal axes of the conventional cell."]}, "run_times": {"this_calculation": ["r²SCAN single point, 3 runs (10 atoms): from 6 s (18 k-points) to 16 s (200 k-points) on 4 vCPUs (Intel Xeon), summing to 32 s.", "r²SCAN relaxation (10 atoms, 48 k-points, 7 steps): 14 s on 4 vCPUs (Intel Xeon).", "r²SCAN relaxation (10 atoms, 200 k-points, 2 steps): 6 s on 16 vCPUs (AMD EPYC).", "r²SCANh relaxation (10 atoms, 18 k-points, 6 steps): 17 s on 16 vCPUs (AMD EPYC).", "r²SCAN single point with band energies (10 atoms, 48 k-points, bands at 121 k-points): 12 s on 16 vCPUs (Intel Xeon).", "r²SCAN single point with band energies, 2 runs (10 atoms, 48 k-points): 9 s (bands at 32 k-points) and 11 s (bands at 20 k-points) on 4 vCPUs (AMD EPYC).", "r²SCANh single point with band energies (10 atoms, 45 k-points, bands at 5 k-points): 12 s on 16 vCPUs (AMD EPYC).", "Together these used 17 vCPU-minutes."]}}